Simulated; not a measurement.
{"property": "adsorption energy", "adsorbate": "H2O2", "adsorbate_name": "hydrogen peroxide", "adsorbate_formula": "H2O2", "surface": "bare Cu₂O(111)", "series": ["Adsorption of oxidants on bare Cu₂O(111), changing the oxidant", "Adsorption of H2O2 on bare oxides, changing the oxide"], "definition": "The energy of the slab with one adsorbate, less those of the relaxed clean slab and the free adsorbate, so that a negative one means binding. It has no zero-point, thermal or spin–orbit term.", "method": "Plane-wave PAW DFT, with a dipole correction and Gaussian smearing of 0.01 eV, extrapolated to none. r²SCAN+rVV10 relaxed the slabs at a cutoff of 570 eV with the Γ point. rev-vdW-DF2, RPBE-D3, HSE06-D3 and ωB97M-V are self-consistent single points on those structures, at 510 eV (570 for ωB97M-V). D3 is the dftd3 library's, with zero damping for RPBE and Becke–Johnson damping for HSE06. The free adsorbate is in a box, at Γ. The DFT code's cutoffs are the middle of a smooth edge, and its single points have its search for lower electronic states. The slab's runs have no spin, and that with the adsorbate was tested for a magnetic state.", "slab": "The slab was cut from the bulk crystal, with 4 trilayers, of which the lowest 2 are held. Its back is bare and relaxed. Its cell has 32 O and 64 Cu, and one adsorbate on one side, which is 0.81 per nm².", "search": "The learned potential PET-MAD with D3 proposed poses from 80 starts and 48 further moves, and a second search proposed other sites for a product. DFT took a few steps in 13 trials, and went on to relax 4. The search was for the whole molecule, and didn't look for its reactions, whose products may lie much lower. Starts were put in contact, so a barrier may lie between the gas and a structure here.", "known_errors": "Against 25 measured energies of small molecules on bare MgO, TiO₂ and ZnO, r²SCAN+rVV10 passed our check. It missed them by 0.12 eV on average (20% of their mean), always binding too strongly, and changes between like cases by 0.08 eV (23%). The other methods' errors in the energies were 9% in rev-vdW-DF2, 17% in RPBE-D3, 24% in HSE06-D3 and 19% in ωB97M-V. In 76 adsorptions of molecules on silicon and, less often, its oxide and nitride, mostly weak ones, the mean differences from our values corrected to CCSD(T) were 8% (0.05 eV) for r²SCAN+rVV10, 10% for rev-vdW-DF2, 12% for ωB97M-V, 15% for RPBE-D3 and 17% for HSE06-D3. In 70 random cases, two searches that were at least as thorough as this one differed by over 0.05 eV in five (by up to 1.2 eV, or about 50%), and in a sixth only one of them found a minimum with the molecule whole. So a lower structure is missed in a few per cent or more. In 25 cases, 1.3 to 2 times the area moved the energy by 0.02 eV on average (1%), and 0.19 at most. In 27 cases on nine crystalline faces, a slab half as thick again moved it by 0.01 eV on average (1%) and 0.08 at most, but on rutile TiO₂(110) the thickness moved it by up to 0.3 eV (12%).", "notes": ["This is the stoichiometric face, whose singly bonded Cu have sunk sideways, 1.6 Å from their sites, and move easily. A face without them may be more stable, and wasn't tried.", "Relaxed again without the adsorbate, the slab ended 0.11 eV below its first form in r²SCAN+rVV10, and the energies count from that lower one. The search was then made again on the lowered slab, and its counts are of that second one."], "adsorption_energy_eV": {"r²SCAN+rVV10": -1.21, "rev-vdW-DF2": -1.06, "RPBE-D3": -1.07, "HSE06-D3": -1.18, "ωB97M-V": -1.29}, "agreement": "The 5 functionals agree on the sign. They span 0.23 eV, or 19% of r²SCAN+rVV10's value.", "lower_product_from_another_start": {"about": "So in r²SCAN+rVV10 the whole adsorbate is at best metastable. The barrier to this wasn't calculated and may be high, and other products may lie lower.", "binding": "It is split into 2 × OH (bonded to the surface's Cu). Within the adsorbate 1 O–O bond opened. Within the slab 1 Cu–O bond opened and 1 Cu–O bond formed.", "energy_from_the_same_zero_eV": {"r²SCAN+rVV10": -3.52, "rev-vdW-DF2": -3.05, "RPBE-D3": -2.88, "HSE06-D3": -2.94, "ωB97M-V": -2.87}}, "log10_of_the_desorption_rate_per_s": {"about": "Only an estimate, which takes the binding energy for the barrier. Its prefactor of 1e15 per second is assumed, and could be off by two or three powers of ten. Each 0.1 eV of error in the energy is about another, and r²SCAN+rVV10 mostly binds too strongly, so the true rate is probably higher, and may lie outside the range. A reaction may come first.", "150 °C": {"r²SCAN+rVV10": 1, "range_over_the_functionals": [0, 2]}, "300 °C": {"r²SCAN+rVV10": 4, "range_over_the_functionals": [4, 6]}}, "in_r²SCAN+rVV10": {"geometry": {"about": "A bond here is a distance within 0.4 Å of the sum of two covalent radii, or 0.3 Å with H.", "binding": "1 of its O is bonded to 1 Cu of the surface. It donates 1 hydrogen bond.", "bonds_to_the_surface": {"adsorbate O (which had bonds to 1 H and 1 O) to surface Cu (which had bonds to 1 O)": {"ang": [1.91], "bond_index_ICOBI": [0.27]}}, "hydrogen_bonds_ang": [{"adsorbate O–H···O": 1.74}], "height_of_its_lowest_O_over_the_outermost_O_ang": 1.25, "its_most_changed_bonds_free_and_adsorbed_ang": {"O–H": [[0.965, 0.996], [0.966, 0.975]], "O–O": [[1.451, 1.472]]}, "angles_free_and_adsorbed_deg": {"at its bonded O": [[100.2], [102.3]]}, "largest_move_in_the_slab_but_for_H_ang": {"Cu": 0.77}, "shortest_distance_to_its_periodic_images_ang": 9.51}, "parts_of_the_energy_eV": {"straining_the_slab": 0.34, "straining_the_adsorbate": 0.04, "joining_the_two_in_those_shapes": -1.59}, "rVV10's_term_within_the_whole_eV": -0.17, "bader_charges_e": {"net_on_the_adsorbate's_atoms": 0.0, "at_its_closest_bonds_before_and_after": {"adsorbate O (which had bonds to 1 H and 1 O)": [-0.57, -0.67], "surface Cu (which had bonds to 1 O)": [0.33, 0.57]}}, "dipole_of_the_free_adsorbate_debye": 1.75, "shift_of_the_vacuum_level_on_adsorption_eV": 0.03, "vibrations": {"about": "Harmonic and unscaled. The slab is fixed but for atoms bonded to the adsorbate (unless 6.5 or more times as heavy as their partner), so some modes are partly the slab's. The zero-point change is with all of it fixed. The adsorbed list has only modes with over 12% of their kinetic energy on the adsorbate. Modes against the surface are rough, and those under 100 cm⁻¹ aren't listed.", "free_per_cm": [3758, 3757, 1439, 1333, 942, 377], "adsorbed_per_cm": [3613, 3180, 1515, 1280, 816, 704, 591, 436, 277, 187, 136, 123], "change_of_zero_point_energy_on_adsorption_eV": 0.06}, "structure": {"about": "In Å, from the slab's nearest atom, with z along the outward normal.", "cell_ang": [[11.965, 0.0, 0.0], [-5.982, 10.362, 0.0], [0.0, 0.0, 26.0]], "adsorbate": ["O 0.52 -1.75 2.03", "O 0.80 -2.95 1.22", "H 0.35 -1.06 1.33", "H 1.75 -3.09 1.39"], "nearest_atoms_of_the_slab": ["O 0.00 0.00 0.00", "Cu 0.48 -2.90 -0.66", "O 3.37 -4.43 -0.09", "Cu 1.59 -0.39 -0.82", "Cu -1.51 -0.78 -0.62", "Cu 3.38 -2.76 -0.78", "Cu 1.88 -5.22 -0.75", "Cu -0.17 1.70 -0.65", "O 3.34 -0.93 -1.07", "O 0.01 -2.91 -2.44"]}}, "orbital_levels_from_the_vacuum_eV": {"about": "A thin slab's edges differ from a thick crystal's, and may be those of either face. An empty level within 1.2 eV of the vacuum is left out.", "r²SCAN+rVV10": {"free_adsorbate": {"highest_filled": -6.84}, "clean_slab_on_the_mesh": {"highest_filled": -5.04, "lowest_empty": -4.18}, "with_the_adsorbate_on_the_mesh": {"highest_filled": -5.07, "lowest_empty": -4.17, "shares_of_those_on_the_adsorbate": [0.0, 0.01]}}, "HSE06": {"free_adsorbate": {"highest_filled": -7.98}, "clean_slab_on_the_mesh": {"highest_filled": -5.63, "lowest_empty": -3.61}, "with_the_adsorbate_on_the_mesh": {"highest_filled": -5.69, "lowest_empty": -3.62, "shares_of_those_on_the_adsorbate": [0.0, 0.01]}}}, "runs_below": "They are those on the slab with its adsorbate, and any that ran out of memory. The references' had like inputs, and are left out with their warnings. The first steps were stopped after six on purpose, which the DFT code can call a failure.", "run_times": ["search for poses with the learned potential PET-MAD-S 1.6.0 and D3, 2 runs (100 atoms): 935 to 1,366 s each on 16 vCPUs (AMD EPYC).", "r²SCAN+rVV10 first steps from several poses in the DFT code, 8 runs (100 atoms): 252 to 1,132 s each on 8 vCPUs (AMD EPYC, Intel Xeon).", "r²SCAN+rVV10 relaxation, 9 runs (100 atoms): 31 to 272 s each on 8 vCPUs (AMD EPYC, Intel Xeon).", "relaxations with a learned potential, and not DFT, 2 runs (100 atoms): 29 to 38 s each on one shared H100.", "r²SCAN+rVV10 forces at displaced structures, for vibrations, in the DFT code, 2 runs (100 atoms): 1,050 to 1,467 s each on 8 vCPUs (AMD EPYC, Intel Xeon).", "r²SCAN+rVV10 single point, 6 runs (100 atoms): 324 to 767 s each on 8 vCPUs (Intel Xeon).", "rev-vdW-DF2 and RPBE single points, 2 runs (100 atoms): 109 to 354 s each on 8 vCPUs (Intel Xeon).", "HSE06 single point (100 atoms): 1,886 s on 8 vCPUs (Intel Xeon).", "ωB97M-V single point (100 atoms): 3,540 s on 8 vCPUs (Intel Xeon).", "run in the DFT code that needed more memory, 2 runs: 702 to 1,504 s each on 8 vCPUs (AMD EPYC, Intel Xeon).", "HSE06 single point (100 atoms): 3,227 s on 16 vCPUs (Intel Xeon).", "ωB97M-V single point (100 atoms): 9,765 s on 16 vCPUs (Intel Xeon)."]}